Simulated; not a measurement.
{"material": "amorphous Ti₅₂La₄₈ oxide", "nominal_atomic_percent": {"La": 17.39, "O": 63.77, "Ti": 18.84}, "how_its_cells_were_made": "The learned potential PET-MAD-S 1.6 cooled 6 melts of about 101 atoms (starting temperature 3500 to 4200 K) at 77 to 93 K/ps, with its pressure corrected to DFT's, to 45% of their starting temperature, and then to 300 K in a few ps. VASP, in r²SCAN+rVV10 without spin, then relaxed each glass's atoms and volume at 0 K. Springs kept the hot anions from pairing. So fast a quench leaves more disorder than a real glass has, and the composition may really crystallise or unmix.", "cell": "Number 5 of 6. One cell's values scatter about the glass's.", "atoms_in_the_cell": {"La": 18, "O": 65, "Ti": 19}, "structure": {"method": "A learned potential's quench, last relaxed in r²SCAN+rVV10 by our DFT code.", "cubic_cell_side_angstrom": 11.128, "positions_angstrom": {"La": [[7.04, 5.94, 9.27], [3.86, 5.51, 7.61], [1.43, 3.72, 1.6], [9.79, 2.5, 4.11], [7.07, 0.18, 5.59], [10.52, 7.02, 0.34], [3.58, 6.36, 3.29], [4.94, 3.23, 10.88], [4.61, 9.67, 7.98], [2.1, 1.54, 9.56], [5.93, 8.42, 0.7], [9.96, 1.02, 7.95], [0.92, 9.14, 8.7], [9.98, 5.67, 6.83], [0.01, 10.19, 2.26], [7.03, 0.51, 1.86], [4.8, 2.88, 4.05], [2.24, 0.32, 5.6]], "O": [[0.2, 0.5, 10.47], [6.94, 7.3, 4.73], [7.54, 8.04, 10.14], [10.58, 5.47, 9.2], [4.52, 1.55, 9.04], [9.25, 6.44, 4.58], [1.33, 5.67, 0.08], [4.52, 0.51, 6.59], [2.49, 9.2, 6.89], [0.52, 9.91, 4.67], [3.05, 9.31, 4.33], [5.59, 7.26, 7.52], [2.63, 4.17, 3.96], [9.25, 3.28, 0.88], [0.18, 7.8, 6.28], [3.02, 1.35, 3.51], [3.53, 7.75, 0.66], [10.12, 8.28, 9.6], [2.27, 6.61, 9.1], [9.16, 2.93, 6.45], [9.3, 2.14, 9.87], [4.81, 6.01, 10.02], [7.19, 1.45, 7.87], [9.3, 0.14, 1.2], [2.89, 2.01, 0.62], [3.56, 4.98, 1.21], [7.94, 1.31, 3.73], [6.56, 4.51, 0.76], [0.39, 3.37, 10.29], [5.57, 9.24, 5.65], [3.47, 3.12, 6.48], [4.48, 10.33, 1.27], [0.13, 4.84, 4.89], [10.04, 7.99, 2.63], [7.5, 9.24, 2.29], [8.42, 4.18, 8.62], [5.72, 3.88, 8.13], [2.86, 10.07, 9.86], [5.48, 0.01, 3.75], [5.48, 5.11, 4.11], [1.33, 7.23, 3.69], [2.91, 4.05, 9.57], [5.11, 8.04, 2.92], [7.69, 6.46, 2.37], [9.68, 0.34, 5.64], [10.0, 9.79, 7.57], [8.5, 10.72, 9.54], [2.07, 10.77, 1.62], [0.05, 1.81, 2.01], [5.11, 2.02, 1.91], [8.33, 7.33, 7.59], [0.87, 2.32, 5.35], [6.2, 2.54, 5.89], [8.58, 9.16, 4.95], [1.29, 4.61, 7.36], [7.5, 5.01, 6.16], [8.78, 5.5, 11.0], [6.75, 1.6, 10.87], [8.06, 4.09, 3.37], [1.01, 8.8, 0.41], [5.83, 10.21, 9.92], [7.16, 9.59, 7.5], [2.93, 6.66, 5.7], [10.7, 5.29, 2.21], [1.15, 0.45, 7.74]], "Ti": [[8.56, 8.95, 8.89], [7.51, 3.35, 7.11], [8.1, 4.71, 1.52], [10.18, 1.46, 0.38], [4.8, 9.46, 3.99], [4.87, 2.23, 7.36], [9.62, 3.94, 10.15], [3.2, 6.15, 10.92], [10.83, 6.33, 3.65], [1.83, 8.1, 5.46], [6.91, 7.99, 6.49], [6.88, 0.51, 9.51], [1.63, 3.89, 5.53], [8.26, 7.99, 3.35], [3.6, 0.82, 1.9], [1.24, 4.94, 9.29], [10.13, 9.69, 5.73], [2.72, 9.5, 0.45], [7.25, 5.47, 4.37]]}}, "density": {"method": "The volume that VASP's r²SCAN+rVV10 gave after the learned potential's quench.", "known_error": "It was 4% from the measured density (root mean square) in 45 oxide glasses and dense films.", "g_per_cm3": 5.36}, "thermal_conductivity": {"method": "Calculated by the harmonic theory of Allen and Feldman, in r²SCAN+rVV10 without spin, by our plane-wave PAW DFT code. That relaxed the cell's atoms again at its volume, to 0.003 eV/Å, and found its force constants by perturbation theory, at 500 eV and Γ. They were interpolated to 4×4×4 wavevectors, with the long-ranged forces of the Born charges. A mode's diffusivity sums its couplings to the others by the heat flux, and we gave that sum's delta function a Gaussian's standard deviation of 1 meV, which is four spacings of the lower half of the modes. The modes have Bose–Einstein statistics, and the structure is frozen at every temperature. Anharmonicity, the long free paths of sound waves, any electrons' heat and a film's interfaces are left out.", "known_error": "It usually reads low, and it failed its check on films. For about 55 bulk oxide glasses at room temperature, it gave a median 0.8 of the measured value, and 0.65 to 1.1 for eight in ten. About a quarter of those were measured as diffusivities, which we multiplied by our own heat capacities. For 19 oxide and nitride films the median was 0.8 too, but that range was 0.5 to 1.6, and it predicted the changes between one laboratory's films no better than assuming none. In–Zn and In–Ga–Zn oxides read 0.45 to 0.75, and no oxide of Hf or Zr could be checked. Other temperatures are nearly unchecked, and the cold values can be much lower still, as Si₃N₄'s was at 100 K.", "cautions": ["Some of these results are doubtful; see the notes after them."], "at_300_k_w_per_m_k": 0.89, "along_x_y_and_z_at_300_k_w_per_m_k": [0.963, 0.851, 0.855], "by_temperature_w_per_m_k": {"100 K": 0.453, "150 K": 0.619, "200 K": 0.741, "250 K": 0.828, "300 K": 0.89, "400 K": 0.967, "500 K": 1.01, "600 K": 1.04}, "notes_on_the_results": {"cautions": ["In this cell, some interpolated modes away from Γ are imaginary, and are left out.", "In this cell, halving or doubling the Gaussian changes the value at 100 K by 11%."]}}, "dielectric_response": {"method": "Perturbation theory in r²SCAN+rVV10 by our DFT code, on a shifted 2×2×2 mesh, with the ions' part from the harmonic modes at Γ. One soft mode can dominate that part in a cell.", "known_error": "These weren't themselves checked against measurements. In 356 oxide cells both constants were a median 2% above those of a method in VASP, whose static constant erred by about 25% against measured oxides. That one was 1.6 to 1.8 times too high for five of nine films with much La or Zr, and only 0.4 to 0.6 of the four highest measured constants, those of Nb₂O₅, SrTa₂O₆, LaLuO₃ and a bismuth borate.", "electronic_dielectric_constant": 4.74, "static_dielectric_constant": 29.1, "mean_born_charges_e": {"La": 4.37, "O": -2.59, "Ti": 4.74}}, "run_times": ["r²SCAN+rVV10 relaxation, perturbation theory with a field and Allen–Feldman sums in our DFT code (102 atoms): 647 s on 16 vCPUs (AMD EPYC)."]}